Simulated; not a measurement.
{"formula": "PdTe2", "space_group": "P-3m1", "property": "formation and cohesive energy", "units": {"formation energy": "eV per atom", "cohesive energy": "eV per atom"}, "notes": ["The measured volume is a single paper's, mostly at room temperature, and other papers' can differ from it by 1 or 2%.", "These energies are for 0 K, without zero-point motion, and without spin–orbit coupling unless their method names it.", "The starting structure is a measured one from the Crystallography Open Database, with 3 atoms in the primitive cell.", "A method without structure_from relaxed the crystal itself. Its time sums all of its runs on this crystal, with any search of magnetic orders. A method with structure_from starts from that ground state, whose runs its time leaves out, and so does one with relaxed_again_from, which then relaxes the crystal by its own method. Runs on elements and free atoms, which many crystals share, are mostly left out too. Machines differ, so like runs' times can differ severalfold. K-points are counted before symmetry."], "calculated": {"the local density approximation": [{"method": "LDA", "program": "our DFT code", "notes": ["Its PAW files were made for PBE, and in tests two programs' LDA formation energies typically differed by 0.01 eV per atom, and by 0.02 in oxides."], "values": {"formation energy": -0.378}, "volume_above_measured_percent": -2.2, "vCPU_hours": 0.084, "longest_run": "Our DFT code, LDA single point (3 atoms, 525 k-points, spin-polarised, light settings): 10 s on 4 vCPUs (Intel Xeon)"}], "GGAs": [{"method": "AM05", "program": "VASP 6.6.1", "values": {"formation energy": -0.361}, "volume_above_measured_percent": 0.0}, {"method": "BLYP", "program": "our DFT code", "notes": ["Its formation energy is from fcc Pd (space group Fm-3m, ferromagnetic in BLYP, unlike the real metal) and trigonal Te (space group P3_121)."], "values": {"formation energy": -0.247}, "volume_above_measured_percent": 18.6, "vCPU_hours": 0.18, "longest_run": "Our DFT code, BLYP single point with band energies (3 atoms, 700 k-points, bands at 304 k-points): 21 s on 4 vCPUs (Intel Xeon)"}, {"method": "PBE", "program": "VASP 6.6.1", "notes": ["Its formation energy is from fcc Pd (space group Fm-3m, ferromagnetic in PBE, unlike the real metal) and trigonal Te (space group P3_121)."], "values": {"formation energy": -0.332}, "volume_above_measured_percent": 5.7}, {"method": "PBE", "program": "our DFT code", "values": {"formation energy": -0.328}, "volume_above_measured_percent": 5.9, "vCPU_hours": 0.18, "longest_run": "Our DFT code, PBE single point (6 atoms, 288 k-points, spin-polarised, light settings): 22 s on 4 vCPUs (Intel Xeon)"}, {"method": "PBEsol", "program": "our DFT code", "values": {"formation energy": -0.368}, "volume_above_measured_percent": 0.0, "vCPU_hours": 0.078, "longest_run": "Our DFT code, PBEsol relaxation (3 atoms, 486 k-points, 7 steps): 17 s on 4 vCPUs (Intel Xeon)"}, {"method": "PBEsol", "program": "VASP 6.6.1", "values": {"formation energy": -0.371}, "volume_above_measured_percent": -0.1, "notes_on_the_results": {"notes": ["Its formation energy is from fcc Pd (space group Fm-3m, ferromagnetic in PBEsol, unlike the real metal) and trigonal Te (space group P3_121)."]}}, {"method": "revPBE", "program": "our DFT code", "values": {"formation energy": -0.305}, "volume_above_measured_percent": 8.6, "vCPU_hours": 0.2, "longest_run": "Our DFT code, revPBE single point (6 atoms, 288 k-points, spin-polarised, light settings): 29 s on 4 vCPUs (Intel Xeon)", "notes_on_the_results": {"notes": ["Its formation energy is from fcc Pd (space group Fm-3m, ferromagnetic in revPBE, unlike the real metal) and trigonal Te (space group P3_121)."]}}, {"method": "RPBE", "program": "our DFT code", "notes": ["Its formation energy is from fcc Pd (space group Fm-3m, ferromagnetic in RPBE, unlike the real metal) and trigonal Te (space group P3_121)."], "values": {"formation energy": -0.279}, "volume_above_measured_percent": 9.8, "vCPU_hours": 0.13, "longest_run": "Our DFT code, RPBE single point with band energies (3 atoms, 800 k-points, bands at 330 k-points): 17 s on 4 vCPUs (Intel Xeon)"}], "GGAs with dispersion forces": [{"method": "BEEF-vdW", "program": "VASP 6.6.1", "values": {"formation energy": -0.282}, "volume_above_measured_percent": 9.5, "notes_on_the_results": {"notes": ["Its formation energy is from fcc Pd (space group Fm-3m, ferromagnetic in BEEF-vdW, unlike the real metal) and trigonal Te (space group P3_121)."]}}, {"method": "optB86b-vdW", "program": "VASP 6.6.1", "values": {"formation energy": -0.331}, "volume_above_measured_percent": 3.1, "notes_on_the_results": {"notes": ["Its formation energy is from fcc Pd (space group Fm-3m, ferromagnetic in optB86b-vdW, unlike the real metal) and trigonal Te (space group P3_121)."]}}, {"method": "optB88-vdW", "program": "VASP 6.6.1", "values": {"formation energy": -0.315}, "volume_above_measured_percent": 6.3, "notes_on_the_results": {"notes": ["Its formation energy is from fcc Pd (space group Fm-3m, ferromagnetic in optB88-vdW, unlike the real metal) and trigonal Te (space group P3_121)."]}}, {"method": "PBE+D3", "program": "our DFT code", "values": {"formation energy": -0.346}, "volume_above_measured_percent": -0.2, "vCPU_hours": 0.12, "longest_run": "Our DFT code, PBE+D3 relaxation (3 atoms, 486 k-points, 7 steps): 19 s on 4 vCPUs (Intel Xeon)"}, {"method": "rev-vdW-DF2", "program": "VASP 6.6.1", "values": {"formation energy": -0.335}, "volume_above_measured_percent": 3.4, "notes_on_the_results": {"notes": ["Its formation energy is from fcc Pd (space group Fm-3m, ferromagnetic in rev-vdW-DF2, unlike the real metal) and trigonal Te (space group P3_121)."]}}, {"method": "revPBE+D3", "program": "our DFT code", "values": {"formation energy": -0.347}, "volume_above_measured_percent": -2.9, "vCPU_hours": 0.08, "longest_run": "Our DFT code, revPBE+D3 single point (3 atoms, 525 k-points, spin-polarised, light settings): 10 s on 4 vCPUs (Intel Xeon)"}, {"method": "rVV10", "program": "VASP 6.6.1", "values": {"formation energy": -0.285}, "volume_above_measured_percent": 9.8, "notes_on_the_results": {"notes": ["Its formation energy is from fcc Pd (space group Fm-3m, ferromagnetic in rVV10, unlike the real metal) and trigonal Te (space group P3_121)."]}}, {"method": "vdW-DF-cx", "program": "VASP 6.6.1", "values": {"formation energy": -0.344}, "volume_above_measured_percent": 1.0}, {"method": "vdW-DF2", "program": "VASP 6.6.1", "values": {"formation energy": -0.238}, "volume_above_measured_percent": 21.2, "notes_on_the_results": {"notes": ["Its formation energy is from fcc Pd (space group Fm-3m, ferromagnetic in vdW-DF2, unlike the real metal) and trigonal Te (space group P3_121)."]}}, {"method": "vdW-DF3-opt2", "program": "VASP 6.6.1", "values": {"formation energy": -0.341}, "volume_above_measured_percent": 2.9, "notes_on_the_results": {"notes": ["Its formation energy is from fcc Pd (space group Fm-3m, ferromagnetic in vdW-DF3-opt2, unlike the real metal) and trigonal Te (space group P3_121)."]}}], "meta-GGAs": [{"method": "LAK", "program": "VASP 6.6.1", "notes": ["Its formation energy is from fcc Pd (space group Fm-3m, ferromagnetic in LAK, unlike the real metal) and trigonal Te (space group P3_121)."], "values": {"formation energy": -0.231}, "volume_above_measured_percent": 15.3}, {"method": "MS2", "program": "VASP 6.6.1", "values": {"formation energy": -0.401}, "volume_above_measured_percent": -0.7, "notes_on_the_results": {"notes": ["Its formation energy is from fcc Pd (space group Fm-3m, ferromagnetic in MS2, unlike the real metal) and trigonal Te (space group P3_121)."]}}, {"method": "OFR2", "program": "VASP 6.6.1", "notes": ["In our tests this functional took one or more elements, which it isn't run on, to energies that seem too low by over 0.1 eV per atom. A compound could do the same."], "values": {"formation energy": -0.363}, "volume_above_measured_percent": 1.1, "notes_on_the_results": {"notes": ["Its formation energy is from fcc Pd (space group Fm-3m, ferromagnetic in OFR2, unlike the real metal) and trigonal Te (space group P3_121)."]}}, {"method": "revTPSS", "program": "VASP 6.6.1", "notes": ["In our tests this functional took one or more elements, which it isn't run on, to energies that seem too low by over 0.1 eV per atom. A compound could do the same."], "values": {"formation energy": -0.317}, "volume_above_measured_percent": 1.6, "notes_on_the_results": {"notes": ["Its formation energy is from fcc Pd (space group Fm-3m, ferromagnetic in revTPSS, unlike the real metal) and trigonal Te (space group P3_121)."]}}, {"method": "r²SCAN", "program": "our DFT code", "values": {"formation energy": -0.334, "cohesive energy": 3.21}, "volume_above_measured_percent": 4.8, "vCPU_hours": 0.29, "longest_run": "Our DFT code, r²SCAN relaxation (3 atoms, 3,328 k-points, 4 steps): 27 s on 16 vCPUs (Intel Xeon)"}, {"method": "r²SCAN", "program": "VASP 6.6.1", "values": {"formation energy": -0.34, "cohesive energy": 3.22}, "volume_above_measured_percent": 4.7}, {"method": "r²SCAN", "program": "ABINIT 10.8.3", "values": {"formation energy": -0.311}, "volume_above_measured_percent": 4.9}, {"method": "r²SCAN+D3", "program": "our DFT code", "values": {"formation energy": -0.346}, "volume_above_measured_percent": 1.7, "vCPU_hours": 0.15, "longest_run": "Our DFT code, r²SCAN+D3 relaxation (3 atoms, 3,757 k-points, 5 steps): 15 s on 16 vCPUs (Intel Xeon)", "notes_on_the_results": {"notes": ["Its formation energy is from fcc Pd (space group Fm-3m, ferromagnetic in r²SCAN+D3, unlike the real metal; the moments lower it by about 10 meV per atom) and trigonal Te (space group P3_121)."]}}, {"method": "r²SCAN+D4", "program": "our DFT code", "values": {"formation energy": -0.352}, "volume_above_measured_percent": 2.8, "vCPU_hours": 0.17, "longest_run": "Our DFT code, r²SCAN+D4 relaxation (3 atoms, 486 k-points, 5 steps): 18 s on 4 vCPUs (Intel Xeon)", "notes_on_the_results": {"notes": ["Its formation energy is from fcc Pd (space group Fm-3m, ferromagnetic in r²SCAN+D4, unlike the real metal; the moments lower it by about 10 meV per atom) and trigonal Te (space group P3_121)."]}}, {"method": "r²SCAN+rVV10", "program": "our DFT code", "values": {"formation energy": -0.349, "cohesive energy": 3.5}, "volume_above_measured_percent": 2.3, "vCPU_hours": 0.23, "longest_run": "Our DFT code, r²SCAN+rVV10 relaxation (3 atoms, 3,328 k-points, 5 steps): 14 s on 16 vCPUs (AMD EPYC)", "notes_on_the_results": {"notes": ["Its formation energy is from fcc Pd (space group Fm-3m, ferromagnetic in r²SCAN+rVV10, unlike the real metal; the moments lower it by about 10 meV per atom) and trigonal Te (space group P3_121)."]}}, {"method": "r²SCAN-L", "program": "VASP 6.6.1", "notes": ["In our tests this functional took one or more elements, which it isn't run on, to energies that seem too low by over 0.1 eV per atom. A compound could do the same."], "values": {"formation energy": -0.308}, "volume_above_measured_percent": 7.1, "notes_on_the_results": {"notes": ["Its formation energy is from fcc Pd (space group Fm-3m, ferromagnetic in r²SCAN-L, unlike the real metal) and trigonal Te (space group P3_121)."]}}, {"method": "SCAN", "program": "VASP 6.6.1", "notes": ["Its formation energy is from fcc Pd (space group Fm-3m, ferromagnetic in SCAN, unlike the real metal) and trigonal Te (space group P3_121)."], "values": {"formation energy": -0.392}, "volume_above_measured_percent": 0.0}, {"method": "r²SCAN+rVV10, corrected for spin–orbit coupling", "program": "our DFT code", "structure_from": "r²SCAN+rVV10", "spin_orbit_shift_from": {"formation energy": "r²SCAN+rVV10+SOC in our DFT code"}, "values": {"formation energy": -0.344}, "vCPU_hours": 0.067, "longest_run": "Our DFT code, r²SCAN+rVV10+SOC single point with density of states (3 atoms, 2,112 k-points): 15 s on 16 vCPUs (AMD EPYC)", "notes_on_the_results": {"notes": ["Its formation energy is from fcc Pd (space group Fm-3m, ferromagnetic in r²SCAN+rVV10, unlike the real metal; the moments lower it by about 10 meV per atom) and trigonal Te (space group P3_121)."]}}, {"method": "r²SCAN, corrected for spin–orbit coupling", "program": "our DFT code", "structure_from": "r²SCAN", "spin_orbit_shift_from": {"formation energy": "r²SCAN+SOC in our DFT code"}, "values": {"formation energy": -0.329}, "vCPU_hours": 0.04, "longest_run": "Our DFT code, r²SCAN+SOC single point with density of states (3 atoms, 2,112 k-points): 9 s on 16 vCPUs (AMD EPYC)"}], "hybrid functionals": [{"method": "B3LYP", "program": "our DFT code", "values": {"formation energy": -0.262}, "volume_above_measured_percent": 16.9, "vCPU_hours": 2.6, "longest_run": "Our DFT code, B3LYP relaxation (3 atoms, 288 k-points, 10 steps): 2.9 min on 16 vCPUs (AMD EPYC)", "notes_on_the_results": {"notes": ["Its formation energy is from fcc Pd (space group Fm-3m, ferromagnetic in the lowest state that our search found in B3LYP, unlike the real metal) and trigonal Te (space group P3_121)."]}}, {"method": "HSE06", "program": "our DFT code", "values": {"formation energy": -0.386}, "volume_above_measured_percent": 2.1, "vCPU_hours": 1.8, "longest_run": "Our DFT code, HSE06 relaxation (3 atoms, 288 k-points, 9 steps): 1.9 min on 16 vCPUs (AMD EPYC)", "notes_on_the_results": {"notes": ["Its formation energy is from fcc Pd (space group Fm-3m, ferromagnetic in the lowest state that our search found in HSE06, unlike the real metal; the moments lower it by about 50 meV per atom) and trigonal Te (space group P3_121)."]}}, {"method": "HSE06", "program": "VASP 6.6.1", "values": {"formation energy": -0.391}, "volume_above_measured_percent": 4.0, "notes_on_the_results": {"notes": ["Its formation energy is from fcc Pd (space group Fm-3m, ferromagnetic in the lowest state that our search found in HSE06, unlike the real metal; the moments lower it by about 50 meV per atom) and trigonal Te (space group P3_121)."]}}, {"method": "HSE06+D3", "program": "our DFT code", "values": {"formation energy": -0.427}, "volume_above_measured_percent": -5.0, "vCPU_hours": 2.2, "longest_run": "Our DFT code, HSE06+D3 relaxation (3 atoms, 384 k-points, 6 steps): 4.2 min on 16 vCPUs (Intel Xeon)", "notes_on_the_results": {"notes": ["Its formation energy is from fcc Pd (space group Fm-3m, ferromagnetic in the lowest state that our search found in HSE06+D3, unlike the real metal; the moments lower it by about 50 meV per atom) and trigonal Te (space group P3_121)."]}}, {"method": "HSEsol", "program": "our DFT code", "values": {"formation energy": -0.424}, "volume_above_measured_percent": -1.6, "vCPU_hours": 2.9, "longest_run": "Our DFT code, HSEsol relaxation (3 atoms, 288 k-points, 8 steps): 6.6 min on 16 vCPUs (Intel Xeon)", "notes_on_the_results": {"notes": ["Its formation energy is from fcc Pd (space group Fm-3m, ferromagnetic in the lowest state that our search found in HSEsol, unlike the real metal) and trigonal Te (space group P3_121)."]}}, {"method": "PBE0", "program": "our DFT code", "values": {"formation energy": -0.37}, "volume_above_measured_percent": 3.3, "vCPU_hours": 2.1, "longest_run": "Our DFT code, PBE0 relaxation (3 atoms, 288 k-points, 6 steps): 2.1 min on 16 vCPUs (AMD EPYC)", "notes_on_the_results": {"notes": ["Its formation energy is from fcc Pd (space group Fm-3m, ferromagnetic in the lowest state that our search found in PBE0, unlike the real metal) and trigonal Te (space group P3_121)."]}}, {"method": "r²SCAN0", "program": "our DFT code", "values": {"formation energy": -0.359}, "volume_above_measured_percent": 3.6, "vCPU_hours": 3.0, "longest_run": "Our DFT code, r²SCAN0 single point (3 atoms, 288 k-points, spin-polarised): 3.1 min on 16 vCPUs (AMD EPYC)", "notes_on_the_results": {"notes": ["Its formation energy is from fcc Pd (space group Fm-3m, ferromagnetic in the lowest state that our search found in r²SCAN0, unlike the real metal) and trigonal Te (space group P3_121)."]}}, {"method": "r²SCANh", "program": "our DFT code", "values": {"formation energy": -0.347}, "volume_above_measured_percent": 4.4, "vCPU_hours": 2.2, "longest_run": "Our DFT code, r²SCANh relaxation (3 atoms, 288 k-points, 6 steps): 2.6 min on 16 vCPUs (AMD EPYC)", "notes_on_the_results": {"notes": ["Its formation energy is from fcc Pd (space group Fm-3m, ferromagnetic in the lowest state that our search found in r²SCANh, unlike the real metal) and trigonal Te (space group P3_121)."]}}, {"method": "HSE06, corrected for spin–orbit coupling", "program": "our DFT code", "structure_from": "HSE06", "spin_orbit_shift_from": {"formation energy": "r²SCAN+SOC in our DFT code"}, "values": {"formation energy": -0.38}, "vCPU_hours": 0.04, "longest_run": "Our DFT code, r²SCAN+SOC single point with density of states (3 atoms, 2,112 k-points): 9 s on 16 vCPUs (AMD EPYC)", "notes_on_the_results": {"notes": ["Its formation energy is from fcc Pd (space group Fm-3m, ferromagnetic in the lowest state that our search found in HSE06, unlike the real metal; the moments lower it by about 50 meV per atom) and trigonal Te (space group P3_121)."]}}]}, "notes_on_the_results": {"notes_on_several_methods": [{"methods": ["r²SCAN", "r²SCAN, corrected for spin–orbit coupling"], "note": "Its formation energy is from fcc Pd (space group Fm-3m, ferromagnetic in r²SCAN, unlike the real metal; the moments lower it by about 10 meV per atom) and trigonal Te (space group P3_121)."}]}}